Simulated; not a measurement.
{"formula": "P2Te2O9", "space_group": "Cc", "property": "surface energy and band edges", "of": {"face": "(1 1 1)", "terminations": ["half a plane of O, with half a plane of O at 0.10 Å and O at 0.49 Å beneath it as cut", "half a plane of O, with half a plane of O at 0.18 Å and Te at 0.37 Å beneath it as cut"]}, "method": {"name": "r²SCAN on a slab, with HSE06 for the band edges that are marked so", "program": "dft", "known_error": "We haven't tested such a face's values against measurement."}, "notes": ["The cut isn't flat, but goes round some atoms.", "The cut breaks 7.0 Te–O (2.07 to 2.12 Å) bonds per nm², for the two new faces together.", "The slab's two sides differ, so its energy and stress are their means, and any pair of numbers is in the order of the terminations.", "The slab is bare and stoichiometric. A learned potential (PET-OMat) chose its cut and starting positions, from which r²SCAN relaxed it, with its middle held. A reconstruction may have been missed.", "The remaining notes are on the crystal's structure and ground state.", "The gap in r²SCAN is typically 20 to 30% too narrow, by our tests.", "With spin–orbit coupling a gap in r²SCAN is usually too narrow, so it needn't be nearer the real one than the gap without."], "caution": "Some of these results are doubtful; see the notes after them.", "values": {"mean_surface_energy_J_per_m2": 0.59, "ionisation_energy_eV": null, "electron_affinity_eV": null, "mean_tensile_surface_stress_averaged_over_directions_N_per_m": 0.0, "outer_atoms_move_out_from_slab_middle_A": [{"O": -0.18}, {"O": -0.47}]}, "structure": {"cell": {"a": 5.373, "b": 13.675, "c": 9.606, "beta": 103.4}, "sites": [["P", "4a", 0, 0.0971, 0], ["P", "4a", 0.0588, 0.1832, 0.5913], ["Te", "4a", 0.0252, 0.4697, 0.0574], ["Te", "4a", 0.256, 0.2104, 0.2947], ["O", "4a", 0.0051, 0.2039, 0.9519], ["O", "4a", 0.0103, 0.1909, 0.4268], ["O", "4a", 0.0411, 0.2831, 0.6618], ["O", "4a", 0.0736, 0.0934, 0.1651], ["O", "4a", 0.1932, 0.0352, 0.9415], ["O", "4a", 0.2297, 0.4455, 0.4416], ["O", "4a", 0.3296, 0.1407, 0.6469], ["O", "4a", 0.3566, 0.3842, 0.1314], ["O", "4a", 0.4754, 0.1082, 0.3872]], "relaxed_in": "r²SCAN", "starting_structure": "a measured one from the Crystallography Open Database", "slab": {"atoms": 130, "thickness_A": 19.9, "surface_cell": {"a": 7.35, "b": 12.04, "gamma": 76.7}}}, "ground_state": {"method": "r²SCAN", "program": "dft", "energy_above_hull_meV_per_atom": 0, "magnetic_order": "none"}, "notes_on_the_results": {"notes": ["Once relaxed, the slab seems to have an electric field inside, which tilts its levels from one face to the other. So its levels are unreliable, and aren't given as values.", "Relaxing moves O atoms by up to 1.2 Å, so the values are of a face that has rearranged, and may no longer end as it was cut.", "The values leave out spin–orbit coupling, which takes the crystal's gap from 4.22 to 4.08 eV, and can move both band edges."]}, "run_times": {"this_property": ["The learned potential PET-OMat, first guess at the structure, which DFT may not use (26 atoms): 11 s on 4 vCPUs (Intel Xeon).", "The learned potential PET-OMat, screening and relaxations of candidate slabs, 4 runs: from 4.5 min (at most 128 atoms, 1 face) to 12 min (at most 128 atoms, 13 faces) on 16 vCPUs, summing to 27 min.", "r²SCAN single point, 16 runs: from 16 s (78 atoms, 2 k-points, cell with vacuum) to 23 min (156 atoms, 48 k-points, cell with vacuum) on 16 vCPUs (AMD EPYC), summing to 70 min.", "r²SCAN single point, 2 runs (26 atoms): 15 s (48 k-points) and 38 s (42 k-points) on 4 vCPUs (AMD EPYC).", "r²SCAN relaxation in a fixed cell, 7 runs (cell with vacuum): from 56 s (52 atoms, 6 k-points, 11 steps) to 12 min (156 atoms, 20 k-points, 8 steps) on 16 vCPUs (AMD EPYC), summing to 25 min.", "r²SCAN single point with band energies, 2 runs (cell with vacuum): 2.6 min (78 atoms, 12 k-points, bands at 22 k-points) and 3.7 min (130 atoms, 6 k-points, bands at 17 k-points) on 16 vCPUs (AMD EPYC).", "r²SCAN single point with band energies, 2 runs (26 atoms, bands at 1 k-point): 19 s (20 k-points) and 21 s (24 k-points) on 4 vCPUs (AMD EPYC).", "HSE06 single point with band energies (26 atoms, 20 k-points, bands at 2 k-points): 53 s on 16 vCPUs (AMD EPYC).", "HSE06 single point, 2 runs (cell with vacuum): 8.7 min (78 atoms, 2 k-points) and 9.8 min (52 atoms, 6 k-points) on 16 vCPUs (AMD EPYC).", "HSE06 single point (104 atoms, 6 k-points, cell with vacuum): 69 min on 32 vCPUs (AMD EPYC).", "Together these used 76 vCPU-hours.", "These runs were for 3 cuts of its faces together."]}}